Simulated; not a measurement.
{"property": "charge levels of a point defect", "host": "α-quartz SiO₂", "formula": "SiO2", "space_group": "P3_221", "defect": "As on a site of Si", "symbol": "As_Si", "method": "The defects' values and the gaps are calculated by DFT, and not measured. The main ones are the hybrid HSE06's, with PBE0's and r²SCAN's beside them where those were obtained. The program is the DFT code, a plane-wave PAW code, at 420 eV, with one mean-value k-point in each supercell. In every functional the cell is held at r²SCAN's lattice, and the host's sites and the distances between them are r²SCAN's. At each charge r²SCAN relaxed many starts in the small cell (sites, bonds made or broken, spins and random moves), and the best of those in the main cell. HSE06 then relaxed the best few at the charges that might be stable, with further starts where a carrier might settle on one atom. PBE0, whose gap is wider, relaxed HSE06's lowest states again. Charged cells have Kumagai and Oba's correction (Phys. Rev. B 89, 195205), by our own code, with the static permittivity. Band edges are the perfect crystal's in the same functional, a hybrid's from a coarse mesh plus r²SCAN's change to a fine one, and they aren't shifted to the measured gap. As a check of the size, r²SCAN's lowest structures were relaxed again in the large cell. There is no spin–orbit coupling, dispersion term or vibrational energy. Each run's spin is collinear and fixed. Open shells with no net spin were tried only on dangling bonds in a covalent crystal, or where some moments had turned over by themselves. Holes on separate anions were mostly tried only with parallel spins, so their net spin is undecided.", "known_error": "Against 60 measured levels of pairs, most of them in Si and none a deep one in an oxide, this method's HSE06 missed by 0.09 eV on average and by at most 0.42, so close levels or spins may be in the wrong order, and 14 of the 60 came out metastable or at or beyond a band's edge. Against 18 measured binding energies HSE06 missed by 0.21 eV on average and by at most 0.74, nearly always binding too strongly. Other functionals' values weren't checked against measurements. Levels in wide-gap oxides and nitrides are probably less sure, since they move with the share of exact exchange. The large cell moved about 95% of r²SCAN's levels and bindings by 0.09 eV or less, though it tends to move a layered host's further. Searching 61 defects again, with three times the random moves, found a lower state in HSE06 for 5 of them, by 0.2 to 0.5 eV, and at 7 of 183 stable charges.", "definitions": "Each charge has the lowest sites, shape and spin that were found for it, so a level may join states on unlike sites. Levels are thermodynamic. Stable charges, structures and unlabelled values are HSE06's. A level at or just beyond an edge is of a localised state, and may lie inside the real gap, above all where HSE06's is too narrow. Another functional's values are for the same charges, from its own valence band, and may lie outside its own gap. They're left out where no such state was obtained in it, or its lowest isn't counted. A state isn't counted if a carrier has over 30% of its weight spread on the far half of the atoms, so shallow, hydrogen-like levels are missing, and such a donor or acceptor shows as charged across the gap. Nor is one in which the host breaks down at an extreme charge, by joining its anions with more holes than the parts bring or by further atoms leaving their sites, though most that have a milder charge's shape do count, as do most pairs with v_O at +2. Such states weren't searched in full. A state's energy is its cell's less the perfect cell's, with its electrons exchanged at the valence band's top and no reservoir for its atoms. Its nearest atoms are in Å from its middle. An atom's moment is the spin in its share of the cell, which can be a neighbour's dangling bond's. A small v is a vacancy.", "notes_with_values_in_HSE06_unless_they_name_another_method": [], "band_gap_eV": {"HSE06": 7.78, "PBE0": 8.55, "r2SCAN": 6.6}, "stable_charges_in_HSE06": [1, -1], "charge_transition_levels": [{"transition": "(+1/-1)", "above_valence_band_eV": {"HSE06": 4.39, "PBE0": 4.78, "r2SCAN": 3.46, "r2SCAN_in_the_large_cell": 3.47}, "below_conduction_band_in_HSE06_eV": 3.39}], "levels_of_metastable_charges_between": [{"transition": "(+1/0)", "above_valence_band_eV": {"HSE06": 4.45, "PBE0": 4.84, "r2SCAN": 3.43, "r2SCAN_in_the_large_cell": 3.41}, "below_conduction_band_in_HSE06_eV": 3.34}, {"transition": "(0/-1)", "above_valence_band_eV": {"HSE06": 4.33, "PBE0": 4.72, "r2SCAN": 3.5, "r2SCAN_in_the_large_cell": 3.53}, "below_conduction_band_in_HSE06_eV": 3.45}], "states": [{"method": "HSE06", "charge": 1, "stable_for_fermi_levels_eV": [0.0, 4.39], "net_spin_μB": 0, "structure": "One As lies on a 4-fold site of Si, with 4 O at 1.66 to 1.67 Å.", "energy_eV": {"HSE06": -4218.097}, "of_which_Kumagai_Oba_correction_eV": 0.432, "nearest_atoms": ["As 0.00 0.00 0.00", "O -0.52 1.45 -0.62", "O 1.52 0.28 0.61", "O -1.00 -0.55 1.22", "O 0.01 -1.14 -1.22"]}, {"method": "HSE06", "charge": 0, "stable_for_fermi_levels_eV": null, "net_spin_μB": 1, "structure": "One As lies on a 4-fold site of Si, with 4 O at 1.73 to 1.82 Å. Its largest moments, in μB, are 0.40 on As, 0.23 on O and 0.23 on O.", "energy_eV": {"HSE06": -4213.651}, "of_which_Kumagai_Oba_correction_eV": 0}, {"method": "HSE06", "charge": -1, "stable_for_fermi_levels_eV": [4.39, 7.78], "net_spin_μB": 0, "structure": "One As lies 0.41 Å from a 4-fold site of Si, with 4 O at 1.82 to 1.94 Å.", "energy_eV": {"HSE06": -4209.32}, "of_which_Kumagai_Oba_correction_eV": 0.291, "nearest_atoms": ["As 0.00 0.00 0.00", "O -0.18 -1.34 -1.21", "O -1.05 -0.80 1.25", "O -1.61 0.80 -0.67", "O 1.56 -0.96 0.62", "O -2.88 0.80 -2.92"], "next_state_found": {"method": "HSE06", "higher_by_eV": {"HSE06": 0.15}, "net_spin_μB": 0, "structure": "One O lies between the sites, with 1 Si at 1.58 Å and 1 As at 1.93 Å. One O lies between the sites, with 2 Si at 1.60 to 1.61 Å. One As lies 0.39 Å from a 4-fold site of Si, with 4 O at 1.79 to 2.01 Å. A 2-fold site of O is empty, 1.50 Å from the O, 1.12 Å from the O and 3.38 Å from the As. A 2-fold site of O is empty, 1.32 Å from the O, 3.44 Å from the O and 1.29 Å from the As. The two empty sites are 2.62 Å apart."}}], "search": {"charges_tried": [-3, -2, -1, 0, 1], "r2SCAN_relaxations_in_the_small_cell": 323, "r2SCAN_relaxations_in_the_main_cell": 29, "HSE06_relaxations": 12}, "host_crystal": {"lattice": "relaxed in r²SCAN", "primitive_cell_Å": ["4.9208 0.0000 0.0000", "-2.4604 4.2615 0.0000", "0.0000 0.0000 5.4165"], "atoms_Å": ["Si 2.3079 0.0000 3.6110", "Si -1.1539 1.9987 1.8055", "Si 1.3064 2.2628 0.0000", "O -1.0889 3.1153 2.9720", "O 0.3069 1.7608 1.1665", "O 0.7820 3.6469 4.7775", "O 3.2424 0.6146 2.4444", "O 1.3715 1.1462 4.2499", "O 2.7673 2.5007 0.6389"], "static_permittivity_in_r2SCAN_xx_yy_zz": [4.4, 4.4, 4.6], "supercells": {"small": {"atoms": 72, "nearest_image_Å": 10.1}, "main": {"atoms": 144, "nearest_image_Å": 13, "matrix": [[-2, 1, 0], [-2, -3, 0], [2, 1, 2]], "k_point": [0.23, -0.23, -0.25]}, "large": {"atoms": 288, "nearest_image_Å": 16.9}}}, "run_times": ["search of many r²SCAN relaxations, four at a time, in the small cell, 5 runs (72 atoms): 692 to 1,284 s each on 16 vCPUs (AMD EPYC).", "r²SCAN relaxation, in the main cell, 30 runs: 29 to 223 s each on 8 vCPUs (AMD EPYC).", "HSE06 band edges, in the primitive cell (9 atoms): 14 s on 32 vCPUs (AMD EPYC).", "r²SCAN band edges, in the primitive cell, 2 runs (9 atoms): 5 to 16 s each on 32 vCPUs (AMD EPYC).", "HSE06 relaxation, in the main cell, 13 runs: 5 to 10 s each on one H100.", "r²SCAN relaxation, in the large cell: 27 s on 32 vCPUs (AMD EPYC).", "r²SCAN relaxation, in the large cell, 3 runs: 5 to 8 s each on one H100.", "PBE0 relaxation, in the main cell, 4 runs: 5 to 8 s each on one H100.", "PBE0 band edges, in the primitive cell (9 atoms): 12 s on 32 vCPUs (AMD EPYC)."]}